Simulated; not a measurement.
{"formula": "Li3Sc3HfS8", "space_group": "R-3m", "property": "orbital make-up of the electronic states", "method": {"name": "r²SCAN, with Löwdin's projections of the states", "program": "our DFT code", "known_error": "In our tests on 61 crystals, our DFT code and VASP agreed within 0.05 eV on a centre and 1 point on a share nine times in ten, but another choice of orbitals often changes a share by 10 to 60% of itself, and typically moves a centre by 0.1 eV, or by 0.3 for an early metal's d and 0.7 for a metal's p."}, "notes": ["Our DFT code projects the states on free atoms' orbitals, made orthogonal by Löwdin's method, and our own script averages over energy, so counts and shares are approximate.", "A shell's centre is the mean energy of the middle 80% of its filled states, over all its element's atoms, and its marks are the means around their 10% and 90% points. Its count includes its share of the bonds, so a formally empty shell has one too.", "Energies are from the valence-band top, and states are counted down to −17 eV. A shell may have gaps between its marks, so its centre is a mean and needn't be a level. Weight in a distant band can pull a mark far out, and the centre too.", "The shares of the highest filled and the lowest empty state are means over any states that are degenerate with them. Those within 0.3 eV can differ, since a flatter band nearby can outweigh that state.", "The rest of the states lies in shells that aren't named, such as most elements' outer s, or in no orbital, as between the atoms. Most metals' empty p shells aren't projected on, so their neighbours' counts and shares take in part of that weight.", "The d shell of Sc is wide enough to take in part of the neighbours' states, so its weight in the filled states can be too high.", "These states are calculated without spin–orbit coupling, which would split Hf 5d.", "The remaining notes are on the crystal's structure and ground state.", "The gap in r²SCAN is typically 20 to 30% too narrow, by our tests."], "values": {"filled_shells": {"Sc 3d": {"electrons_per_atom": 1.6, "centre_eV": null, "lower_mark_eV": null, "upper_mark_eV": -1.3}, "Hf 5d": {"electrons_per_atom": 2.6, "centre_eV": null, "lower_mark_eV": null, "upper_mark_eV": -1.7}, "S 3p": {"electrons_per_atom": 4.9, "centre_eV": -2.16, "lower_mark_eV": -3.7, "upper_mark_eV": -0.8}}, "shares_within_0.3_eV_of_the_valence_band_top_percent": {"S 3p": 96, "Sc 3d": 2, "Hf 5d": 1, "the rest": 2}, "shares_within_0.3_eV_of_the_conduction_band_bottom_percent": {"Sc 3d": 59, "Hf 5d": 22, "S 3p": 10, "the rest": 9}, "shares_of_the_highest_filled_state_percent": {"S 3p": 99, "the rest": 1}, "shares_of_the_lowest_empty_state_percent": {"Sc 3d": 58, "Hf 5d": 25, "S 3p": 9, "the rest": 8}}, "structure": {"cell": {"a": 7.373, "c": 18.329}, "sites": [["Li", "9d", 0.5, 0, 0.5], ["Sc", "9e", 0.5, 0, 0], ["Hf", "3a", 0, 0, 0], ["S", "6c", 0, 0, 0.2538], ["S", "18h", 0.1643, 0.8357, 0.0787]], "relaxed_in": "r²SCAN", "starting_structure": "a calculated one from the Alexandria database"}, "ground_state": {"method": "r²SCAN", "program": "our DFT code", "energy_above_hull_meV_per_atom": 3, "magnetic_order": "none"}, "notes_on_the_results": {"notes": ["Part of Sc 3d lies far down, among the s bands, which pull its lower mark down to −9.1 eV, and can pull its centre too, which comes out at −2.73 eV, so neither is given as a value.", "Part of Hf 5d lies far down, among the s bands, which pull its lower mark down to −11.7 eV, and can pull its centre too, which comes out at −3.70 eV, so neither is given as a value."]}, "run_times": {"this_property": ["Our DFT code, r²SCAN single point with density of states (15 atoms, 4×4×4 k-mesh, 9×9×9 k-mesh for the density of states): 17 s on 16 vCPUs (Intel Xeon)."]}}